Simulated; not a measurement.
{"formula": "Sr2ZnUO6", "space_group": "P2_1/c", "property": "spin–orbit splittings at the band edges", "method": {"name": "r²SCAN with spin–orbit coupling", "program": "dft", "known_error": "In our tests on 11 semiconductors with no atom heavier than tellurium, r²SCAN's split-off energies were typically 5% under the measured ones (in Carrier and Wei, arXiv:cond-mat/0403409), while its gaps are usually too narrow, and its spin splittings have had only one test against measurement (Sakano et al., arXiv:1205.3005)."}, "notes": ["The bands, and so the gap, were made self-consistent with spin–orbit coupling, with no atom moved.", "The crystal has an inversion, which with time reversal keeps every level twofold, so no band's spins are split.", "Coordinates of k are in the reciprocal axes of the conventional cell.", "The remaining notes are on the crystal's structure and ground state.", "Where empty 5f levels set the gap, that in r²SCAN can be far narrower than a hybrid functional's, and we haven't tested it against measurement.", "With spin–orbit coupling a gap in r²SCAN is usually too narrow, so it needn't be nearer the real one than the gap without."], "structure": {"cell": {"a": 5.797, "b": 5.835, "c": 10.01, "beta": 125.14}, "sites": [["Sr", "4e", 0.2407, 0.0356, 0.7484], ["Zn", "2a", 0, 0, 0], ["U", "2d", 0.5, 0, 0.5], ["O", "4e", 0.1769, 0.2097, 0.4618], ["O", "4e", 0.2496, 0.7161, 0.459], ["O", "4e", 0.3279, 0.0189, 0.252]], "relaxed_in": "r²SCAN", "starting_structure": "a calculated one from the Materials Project"}, "values": {"r²SCAN_gap_without_the_coupling_eV": 1.98, "r²SCAN_gap_with_the_coupling_eV": 1.71, "valence_top_at": "zone-boundary point k = (0, 0.5, 0.5)", "conduction_bottom_at": "zone-boundary point k = (0.5, 0.5, −0.5)", "valence_spin_splitting_meV": 0, "valence_spin_splitting_coefficient_α_eV_Å": 0, "conduction_spin_splitting_meV": 0, "conduction_spin_splitting_coefficient_α_eV_Å": 0}, "ground_state": {"method": "r²SCAN", "program": "dft", "energy_above_hull_meV_per_atom": 35, "magnetic_order": "none"}, "notes_on_the_results": {"notes": ["Without the coupling, the valence edge at the zone-boundary point k = (0.5, 0, 0) has three levels within 136 meV. With it, the second pair of levels there lies 59 meV lower than the first, and the third 399 meV lower. The closest fit to one threefold level has a split-off energy of 356 meV. That doesn't count as a value, since without the coupling another level lies only 95 meV beyond them, and may be among those pairs.", "Without the coupling, the conduction edge isn't a threefold level that lies clear of the other bands, so it gets no split-off energy."]}, "run_times": {"this_property": ["r²SCAN+SOC single point with band energies (20 atoms, 36 k-points, with a search for the band edges over many further k-points): 5.9 min on 16 vCPUs (AMD EPYC)."]}}